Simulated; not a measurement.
{"formula": "RbAlBr6", "space_group": "P1", "property": "relaxed structure and formation energy", "method": {"name": "r²SCAN+rVV10", "program": "dft", "known_error": "On compounds with a large volume per atom in our tests, it missed measured formation enthalpies by 0.06 eV per atom and volumes by 1.7% on average. Its competing phases and elements may have used any of our builds. Put on one zero, their energies agreed within 0.13 meV per atom in nine of ten, but about one magnetic run in fifty ended in another state."}, "notes": ["The hull is built from a list of measured and predicted phases of these elements, in the same method. Most of those were relaxed by a learned potential and then loosely by DFT, which in a few left the potential's cell as it was.", "A label such as Br1 counts that element's sites, in the structure's order.", "The formation energy is relative to bcc Rb, fcc Al and solid Br₂.", "The gap of a halide in r²SCAN+rVV10 is typically 25 to 35% too narrow, by our tests."], "caution": "Some of these results are doubtful; see the notes after them.", "structure": {"cell": {"a": 5.622, "b": 6.75, "c": 8.193, "alpha": 92.56, "beta": 73.79, "gamma": 69.39}, "sites": [["Rb", "1a", 0, 0, 0], ["Al", "1a", 0.0102, 0.138, 0.4947], ["Br", "1a", 0.1129, 0.3282, 0.6892], ["Br", "1a", 0.1332, 0.4884, 0.1393], ["Br", "1a", 0.3958, 0.9411, 0.271], ["Br", "1a", 0.537, 0.4733, 0.9317], ["Br", "1a", 0.8364, 0.9039, 0.6281], ["Br", "1a", 0.7027, 0.3817, 0.3883]], "relaxed_in": "r²SCAN+rVV10", "before_relaxation": {"source": "a calculated one from the Open Quantum Materials Database", "space_group": "P1", "cell": {"a": 5.808, "b": 6.57, "c": 8.527, "alpha": 88.04, "beta": 73.78, "gamma": 84.7}, "sites": [["Rb", "1a", 0, 0, 0], ["Al", "1a", 0.0494, 0.1862, 0.4709], ["Br", "1a", 0.2107, 0.3937, 0.6243], ["Br", "1a", 0.332, 0.4828, 0.059], ["Br", "1a", 0.3489, 0.9721, 0.299], ["Br", "1a", 0.7275, 0.4795, 0.8679], ["Br", "1a", 0.7854, 0.9774, 0.642], ["Br", "1a", 0.8502, 0.395, 0.3118]]}}, "values": {"formation_energy_eV_per_atom": -1.164, "energy_above_hull_meV_per_atom": 26, "cohesive_energy_eV_per_atom": 2.85, "band_gap_eV": 2.5, "gap_is_direct": false, "least_direct_gap_eV": 2.54, "density_g_per_cm3": 3.56, "volume_Å3_per_atom": 34.49, "magnetic_order": "none", "dimensions_of_bonding": 3, "is_polar": true, "nearest_neighbours_Å": {"Al–Br": 2.3, "Br–Br": 2.39, "Rb–Br": 3.5}, "neighbours": {"Rb": "9 Br at 3.50 to 3.82 Å", "Al": "4 Br (1 at 2.30, 2 at 2.32 and 1 at 2.33 Å) [AlBr₄ tetrahedron]", "Br1, Br5 and Br6": "1 Al at 2.30 to 2.33 Å and 1 Rb at 3.52 to 3.58 Å", "Br2 and Br4": "1 Br at 2.39 Å and 2 Rb at 3.52 to 3.82 Å", "Br3": "1 Al at 2.32 Å and 2 Rb at 3.50 and 3.67 Å"}, "lowest_mixture_of_other_formulas": [{"formula": "RbAlBr4", "space_group": "P2/c", "share_of_atoms": 0.75, "formation_energy_eV_per_atom": -1.587, "structure_is_by_analogy": true}, {"formula": "Br2", "share_of_atoms": 0.25}], "energy_above_that_mixture_meV_per_atom": 26}, "notes_on_the_results": {"notes": ["DFT reaches this structure both by itself and after a learned potential has taken the relaxation's first steps. No distortion of lower symmetry was looked for, except any that an order of spins or orbitals brings, so the crystal may be unstable against one.", "The crystal's relaxation moved far from the starting structure.", "No moments survive from a start with parallel spins.", "The band gap is indirect, from a point near k = (0.51, 0.54, 0.34) to a point near k = (0.17, 0.1, −0.17). The least direct gap lies at the zone-boundary point k = (0.5, 0.5, 0.5). Here k is in the reciprocal axes of the conventional cell."]}, "run_times": {"relaxation_and_ground_state": ["The learned potential PET-MAD, first guess at the structure, which DFT may not use (8 atoms): 17 s on 4 vCPUs (AMD EPYC).", "r²SCAN+rVV10 single point, 2 runs (8 atoms, spin-polarised): 16 s (32 k-points) and 19 s (48 k-points) on 4 vCPUs (Intel Xeon).", "r²SCAN+rVV10 single point (8 atoms, 144 k-points): 9 s on 16 vCPUs (AMD EPYC).", "r²SCAN+rVV10 relaxation (8 atoms, 48 k-points, 13 steps): 20 s on 16 vCPUs (AMD EPYC).", "r²SCAN+rVV10 relaxation, 3 runs (8 atoms): from 8 s (48 k-points, 2 steps) to 11 s (24 k-points, 10 steps) on 4 vCPUs, summing to 27 s.", "r²SCAN+rVV10 single point with band energies (8 atoms, 48 k-points, bands at 155 k-points): 10 s on 16 vCPUs (AMD EPYC).", "r²SCAN+rVV10 single point with band energies, 2 runs (8 atoms, 48 k-points): 17 s (bands at 37 k-points) and 21 s (bands at 15 k-points) on 4 vCPUs (Intel Xeon).", "Together these used 18 vCPU-minutes."]}}